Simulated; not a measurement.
{"formula": "Ca6Ni5O15", "space_group": "P2_1", "property": "infrared spectrum", "method": {"name": "r²SCAN+U (U = 2.4 eV on Ni), from the harmonic vibrations at Γ and the Born charges, with those charges from Berry phases, and with the electronic permittivity in HSE06", "program": "dft", "known_error": "In our tests of r²SCAN on 200 measured infrared and Raman lines of 41 crystals, half of the frequencies were within 1.6% and nine in ten within 7%, soft ones worst, but no intensity was compared with a measurement; none of those tests was on a magnet."}, "notes": ["In our tests HSE06's electronic permittivity was 5% below the measured one in MnO, and 7 to 25% below PBEsol+U's in four oxides.", "By symmetry, the optical modes are 77A + 76B, seen in both Raman and infrared spectra.", "Only a few kinds of bond are examined in naming a mode's motion, so it may also stretch others.", "The lines are at their harmonic, transverse frequencies. Stability away from Γ wasn't calculated. Intensities are areas, averaged over directions and for a mole of the formula as it's written. A relative one has the largest as 100. Brackets give the direction of the field that is absorbed. Only the main shares of the kinetic energy are given.", "The remaining notes are on the crystal's structure and ground state.", "In our tests on oxides, the gap in r²SCAN with a U missed measured ones by 0.5 eV on average, and was about as often too wide as too narrow.", "r²SCAN+U can choose the wrong magnetic order, or give one to a crystal that really has none.", "With a U, an order of the d orbitals can distort a crystal far more than it really does."], "caution": "Some of these results are doubtful; see the notes after them.", "structure": {"cell": {"a": 6.655, "b": 9.138, "c": 9.783, "beta": 95.17}, "sites": [["Ca", "2a", 0.001, 0, 0.2449], ["Ca", "2a", 0.1857, 0.3003, 0.099], ["Ca", "2a", 0.1928, 0.8047, 0.5918], ["Ca", "2a", 0.3554, 0.969, 0.9243], ["Ca", "2a", 0.3571, 0.475, 0.4283], ["Ca", "2a", 0.4953, 0.3386, 0.7556], ["Ni", "2a", 0.0004, 0.6485, 0.2513], ["Ni", "2a", 0.1976, 0.6427, 0.0511], ["Ni", "2a", 0.2028, 0.1513, 0.5512], ["Ni", "2a", 0.3989, 0.1534, 0.3499], ["Ni", "2a", 0.4034, 0.6446, 0.8533], ["O", "2a", 0.0738, 0.6216, 0.4395], ["O", "2a", 0.0766, 0.1215, 0.9356], ["O", "2a", 0.1517, 0.249, 0.3805], ["O", "2a", 0.1531, 0.7393, 0.8777], ["O", "2a", 0.1581, 0.2952, 0.679], ["O", "2a", 0.1644, 0.7903, 0.18], ["O", "2a", 0.2101, 0.5282, 0.2076], ["O", "2a", 0.2167, 0.0318, 0.7055], ["O", "2a", 0.2606, 0.4771, 0.9466], ["O", "2a", 0.2785, 0.9949, 0.4393], ["O", "2a", 0.3405, 0.0615, 0.1566], ["O", "2a", 0.3402, 0.5704, 0.6726], ["O", "2a", 0.4676, 0.7027, 0.0377], ["O", "2a", 0.473, 0.2139, 0.55], ["O", "2a", 0.4928, 0.3166, 0.2603]], "relaxed_in": "r²SCAN+U (U = 2.4 eV on Ni)", "starting_structure": "a guess, made by putting other elements into another crystal's structure, and relaxing or resizing it with learned potentials"}, "values": {"infrared_active_lines": 153, "strongest_line_cm-1": 480, "its_intensity_km_per_mol": 1592, "total_intensity_km_per_mol": 15962, "highest_polar_longitudinal_frequency_cm-1": 686, "lines": [{"frequency_cm-1": 55, "symmetry": "A (∥ b)", "relative_intensity": 0, "raman_active": true, "kinetic_energy": "O 51%, Ni 46%"}, {"frequency_cm-1": 63, "symmetry": "B (⊥ b)", "relative_intensity": 25, "raman_active": true, "kinetic_energy": "O 49%, Ca 41%"}, {"frequency_cm-1": 89, "symmetry": "A (∥ b)", "relative_intensity": 0, "raman_active": true, "kinetic_energy": "Ca 62%, O 24%"}, {"frequency_cm-1": 106, "symmetry": "A (∥ b)", "relative_intensity": 0, "raman_active": true, "kinetic_energy": "O 37%, Ni 37%, Ca 27%"}, {"frequency_cm-1": 107, "symmetry": "A (∥ b)", "relative_intensity": 0, "raman_active": true, "kinetic_energy": "Ni 44%, O 32%, Ca 24%"}, {"frequency_cm-1": 108, "symmetry": "B (⊥ b)", "relative_intensity": 0, "raman_active": true, "kinetic_energy": "Ni 37%, O 33%, Ca 30%"}, {"frequency_cm-1": 119, "symmetry": "B (⊥ b)", "relative_intensity": 0, "raman_active": true, "kinetic_energy": "Ca 69%, O 22%"}, {"frequency_cm-1": 121, "symmetry": "B (⊥ b)", "relative_intensity": 2, "raman_active": true, "kinetic_energy": "Ca 49%, O 26%, Ni 25%"}, {"frequency_cm-1": 125, "symmetry": "A (∥ b)", "relative_intensity": 2, "raman_active": true, "kinetic_energy": "Ca 40%, Ni 31%, O 28%"}, {"frequency_cm-1": 134, "symmetry": "A (∥ b)", "relative_intensity": 0, "raman_active": true, "kinetic_energy": "Ca 87%"}, {"frequency_cm-1": 134, "symmetry": "B (⊥ b)", "relative_intensity": 0, "raman_active": true, "kinetic_energy": "Ca 54%, O 26%, Ni 20%"}, {"frequency_cm-1": 138, "symmetry": "B (⊥ b)", "relative_intensity": 0, "raman_active": true, "kinetic_energy": "Ca 79%"}, {"frequency_cm-1": 139, "symmetry": "A (∥ b)", "relative_intensity": 0, "raman_active": true, "kinetic_energy": "Ca 85%"}, {"frequency_cm-1": 143, "symmetry": "B (⊥ b)", "relative_intensity": 4, "raman_active": true, "kinetic_energy": "Ca 73%, O 21%"}, {"frequency_cm-1": 147, "symmetry": "A (∥ b)", "relative_intensity": 0, "raman_active": true, "kinetic_energy": "Ca 81%"}, {"frequency_cm-1": 154, "symmetry": "B (⊥ b)", "relative_intensity": 0, "raman_active": true, "kinetic_energy": "Ca 57%, O 22%, Ni 20%"}, {"frequency_cm-1": 155, "symmetry": "A (∥ b)", "relative_intensity": 0, "raman_active": true, "kinetic_energy": "Ca 57%, O 23%, Ni 20%"}, {"frequency_cm-1": 159, "symmetry": "A (∥ b)", "relative_intensity": 0, "raman_active": true, "kinetic_energy": "Ca 80%"}, {"frequency_cm-1": 163, "symmetry": "A (∥ b)", "relative_intensity": 0, "raman_active": true, "kinetic_energy": "Ca 76%, O 18%"}, {"frequency_cm-1": 166, "symmetry": "B (⊥ b)", "relative_intensity": 0, "raman_active": true, "kinetic_energy": "Ca 49%, O 27%, Ni 23%"}, {"frequency_cm-1": 171, "symmetry": "A (∥ b)", "relative_intensity": 0, "raman_active": true, "kinetic_energy": "Ca 51%, O 35%"}, {"frequency_cm-1": 174, "symmetry": "B (⊥ b)", "relative_intensity": 0, "raman_active": true, "kinetic_energy": "Ca 56%, Ni 25%, O 19%"}, {"frequency_cm-1": 174, "symmetry": "B (⊥ b)", "relative_intensity": 1, "raman_active": true, "kinetic_energy": "Ca 38%, Ni 33%, O 29%"}, {"frequency_cm-1": 177, "symmetry": "A (∥ b)", "relative_intensity": 0, "raman_active": true, "kinetic_energy": "Ca 61%, O 21%, Ni 17%"}, {"frequency_cm-1": 186, "symmetry": "B (⊥ b)", "relative_intensity": 3, "raman_active": true, "kinetic_energy": "Ca 61%, O 25%"}, {"frequency_cm-1": 186, "symmetry": "A (∥ b)", "relative_intensity": 2, "raman_active": true, "kinetic_energy": "Ca 66%, O 18%, Ni 17%"}, {"frequency_cm-1": 190, "symmetry": "B (⊥ b)", "relative_intensity": 2, "raman_active": true, "kinetic_energy": "Ca 61%, O 31%"}, {"frequency_cm-1": 194, "symmetry": "B (⊥ b)", "relative_intensity": 0, "raman_active": true, "kinetic_energy": "Ca 47%, O 37%, Ni 16%"}, {"frequency_cm-1": 194, "symmetry": "A (∥ b)", "relative_intensity": 0, "raman_active": true, "kinetic_energy": "Ca 58%, O 21%, Ni 21%"}, {"frequency_cm-1": 198, "symmetry": "A (∥ b)", "relative_intensity": 0, "raman_active": true, "kinetic_energy": "Ca 40%, O 34%, Ni 26%"}, {"frequency_cm-1": 198, "symmetry": "B (⊥ b)", "relative_intensity": 0, "raman_active": true, "kinetic_energy": "Ca 45%, Ni 29%, O 26%"}, {"frequency_cm-1": 203, "symmetry": "A (∥ b)", "relative_intensity": 0, "raman_active": true, "kinetic_energy": "Ca 65%, O 25%"}, {"frequency_cm-1": 204, "symmetry": "B (⊥ b)", "relative_intensity": 2, "raman_active": true, "kinetic_energy": "Ca 41%, O 34%, Ni 25%"}, {"frequency_cm-1": 210, "symmetry": "A (∥ b)", "relative_intensity": 0, "raman_active": true, "kinetic_energy": "Ca 45%, O 43%"}, {"frequency_cm-1": 212, "symmetry": "B (⊥ b)", "relative_intensity": 3, "raman_active": true, "kinetic_energy": "Ca 66%, O 23%"}, {"frequency_cm-1": 213, "symmetry": "B (⊥ b)", "relative_intensity": 8, "raman_active": true, "kinetic_energy": "Ca 59%, O 28%"}, {"frequency_cm-1": 214, "symmetry": "A (∥ b)", "relative_intensity": 0, "raman_active": true, "kinetic_energy": "O 49%, Ca 32%, Ni 19%"}, {"frequency_cm-1": 218, "symmetry": "A (∥ b)", "relative_intensity": 10, "raman_active": true, "kinetic_energy": "Ca 65%, O 25%"}, {"frequency_cm-1": 219, "symmetry": "B (⊥ b)", "relative_intensity": 54, "raman_active": true, "kinetic_energy": "Ca 61%, O 25%"}, {"frequency_cm-1": 222, "symmetry": "A (∥ b)", "relative_intensity": 21, "raman_active": true, "kinetic_energy": "Ca 55%, O 29%, Ni 16%"}, {"frequency_cm-1": 227, "symmetry": "A (∥ b)", "relative_intensity": 0, "raman_active": true, "kinetic_energy": "Ca 44%, O 32%, Ni 24%"}, {"frequency_cm-1": 227, "symmetry": "B (⊥ b)", "relative_intensity": 7, "raman_active": true, "kinetic_energy": "Ca 70%, Ni 16%"}, {"frequency_cm-1": 229, "symmetry": "B (⊥ b)", "relative_intensity": 0, "raman_active": true, "kinetic_energy": "Ca 46%, O 33%, Ni 21%"}, {"frequency_cm-1": 232, "symmetry": "A (∥ b)", "relative_intensity": 0, "raman_active": true, "kinetic_energy": "O 40%, Ca 40%, Ni 19%"}, {"frequency_cm-1": 233, "symmetry": "A (∥ b)", "relative_intensity": 30, "raman_active": true, "kinetic_energy": "Ca 58%, O 28%"}, {"frequency_cm-1": 234, "symmetry": "B (⊥ b)", "relative_intensity": 13, "raman_active": true, "kinetic_energy": "Ca 48%, O 34%, Ni 17%"}, {"frequency_cm-1": 243, "symmetry": "B (⊥ b)", "relative_intensity": 0, "raman_active": true, "kinetic_energy": "Ca 68%, O 18%"}, {"frequency_cm-1": 244, "symmetry": "B (⊥ b)", "relative_intensity": 4, "raman_active": true, "kinetic_energy": "O 42%, Ca 34%, Ni 24%"}, {"frequency_cm-1": 245, "symmetry": "A (∥ b)", "relative_intensity": 11, "raman_active": true, "kinetic_energy": "Ca 42%, Ni 35%, O 23%"}, {"frequency_cm-1": 248, "symmetry": "B (⊥ b)", "relative_intensity": 0, "raman_active": true, "kinetic_energy": "Ca 42%, Ni 30%, O 28%"}, {"frequency_cm-1": 250, "symmetry": "A (∥ b)", "relative_intensity": 11, "raman_active": true, "kinetic_energy": "Ca 56%, Ni 22%, O 22%"}, {"frequency_cm-1": 251, "symmetry": "A (∥ b)", "relative_intensity": 0, "raman_active": true, "kinetic_energy": "Ca 40%, Ni 35%, O 25%"}, {"frequency_cm-1": 251, "symmetry": "B (⊥ b)", "relative_intensity": 4, "raman_active": true, "kinetic_energy": "Ca 39%, O 32%, Ni 29%"}, {"frequency_cm-1": 267, "symmetry": "B (⊥ b)", "relative_intensity": 17, "raman_active": true, "kinetic_energy": "Ca 67%, Ni 20%"}, {"frequency_cm-1": 268, "symmetry": "A (∥ b)", "relative_intensity": 3, "raman_active": true, "kinetic_energy": "O 61%, Ca 28%"}, {"frequency_cm-1": 270, "symmetry": "A (∥ b)", "relative_intensity": 10, "raman_active": true, "kinetic_energy": "Ca 63%, Ni 20%, O 17%"}, {"frequency_cm-1": 271, "symmetry": "B (⊥ b)", "relative_intensity": 3, "raman_active": true, "kinetic_energy": "O 62%, Ni 20%, Ca 17%"}, {"frequency_cm-1": 274, "symmetry": "A (∥ b)", "relative_intensity": 0, "raman_active": true, "kinetic_energy": "Ni 46%, O 29%, Ca 24%"}, {"frequency_cm-1": 276, "symmetry": "B (⊥ b)", "relative_intensity": 0, "raman_active": true, "kinetic_energy": "O 38%, Ni 33%, Ca 29%"}, {"frequency_cm-1": 279, "symmetry": "A (∥ b)", "relative_intensity": 0, "raman_active": true, "kinetic_energy": "Ca 51%, O 29%, Ni 19%"}, {"frequency_cm-1": 281, "symmetry": "B (⊥ b)", "relative_intensity": 0, "raman_active": true, "kinetic_energy": "Ca 43%, O 31%, Ni 26%"}, {"frequency_cm-1": 282, "symmetry": "A (∥ b)", "relative_intensity": 0, "raman_active": true, "kinetic_energy": "Ca 37%, Ni 35%, O 28%"}, {"frequency_cm-1": 283, "symmetry": "B (⊥ b)", "relative_intensity": 2, "raman_active": true, "kinetic_energy": "O 51%, Ni 33%, Ca 15%"}, {"frequency_cm-1": 289, "symmetry": "B (⊥ b)", "relative_intensity": 0, "raman_active": true, "kinetic_energy": "Ca 41%, Ni 33%, O 26%"}, {"frequency_cm-1": 291, "symmetry": "A (∥ b)", "relative_intensity": 0, "raman_active": true, "kinetic_energy": "O 50%, Ca 28%, Ni 22%"}, {"frequency_cm-1": 299, "symmetry": "A (∥ b)", "relative_intensity": 0, "raman_active": true, "kinetic_energy": "O 84%"}, {"frequency_cm-1": 306, "symmetry": "B (⊥ b)", "relative_intensity": 0, "raman_active": true, "kinetic_energy": "O 61%, Ca 25%"}, {"frequency_cm-1": 309, "symmetry": "A (∥ b)", "relative_intensity": 0, "raman_active": true, "kinetic_energy": "O 65%, Ni 22%"}, {"frequency_cm-1": 313, "symmetry": "B (⊥ b)", "relative_intensity": 1, "raman_active": true, "kinetic_energy": "O 69%, Ni 16%, Ca 15%"}, {"frequency_cm-1": 322, "symmetry": "A (∥ b)", "relative_intensity": 0, "raman_active": true, "kinetic_energy": "O 74%"}, {"frequency_cm-1": 330, "symmetry": "B (⊥ b)", "relative_intensity": 5, "raman_active": true, "kinetic_energy": "O 51%, Ca 33%, Ni 17%"}, {"frequency_cm-1": 332, "symmetry": "A (∥ b)", "relative_intensity": 0, "raman_active": true, "kinetic_energy": "O 78%"}, {"frequency_cm-1": 333, "symmetry": "B (⊥ b)", "relative_intensity": 0, "raman_active": true, "kinetic_energy": "O 80%"}, {"frequency_cm-1": 351, "symmetry": "A (∥ b)", "relative_intensity": 3, "raman_active": true, "kinetic_energy": "O 69%, Ni 28%"}, {"frequency_cm-1": 357, "symmetry": "B (⊥ b)", "relative_intensity": 6, "raman_active": true, "kinetic_energy": "O 76%, Ni 19%"}, {"frequency_cm-1": 358, "symmetry": "A (∥ b)", "relative_intensity": 0, "raman_active": true, "kinetic_energy": "O 85%"}, {"frequency_cm-1": 364, "symmetry": "B (⊥ b)", "relative_intensity": 0, "raman_active": true, "kinetic_energy": "O 90%"}, {"frequency_cm-1": 365, "symmetry": "A (∥ b)", "relative_intensity": 0, "raman_active": true, "kinetic_energy": "O 92%"}, {"frequency_cm-1": 368, "symmetry": "B (⊥ b)", "relative_intensity": 3, "raman_active": true, "kinetic_energy": "O 85%"}, {"frequency_cm-1": 378, "symmetry": "A (∥ b)", "relative_intensity": 0, "raman_active": true, "kinetic_energy": "O 87%"}, {"frequency_cm-1": 378, "symmetry": "B (⊥ b)", "relative_intensity": 5, "raman_active": true, "kinetic_energy": "O 80%, Ni 18%"}, {"frequency_cm-1": 383, "symmetry": "B (⊥ b)", "relative_intensity": 0, "raman_active": true, "kinetic_energy": "O 69%, Ni 29%"}, {"frequency_cm-1": 383, "symmetry": "A (∥ b)", "relative_intensity": 0, "raman_active": true, "kinetic_energy": "O 82%, Ni 17%"}, {"frequency_cm-1": 393, "symmetry": "A (∥ b)", "relative_intensity": 3, "raman_active": true, "kinetic_energy": "O 88%"}, {"frequency_cm-1": 396, "symmetry": "B (⊥ b)", "relative_intensity": 4, "raman_active": true, "kinetic_energy": "O 85%"}, {"frequency_cm-1": 396, "symmetry": "A (∥ b)", "relative_intensity": 4, "raman_active": true, "kinetic_energy": "O 77%, Ni 20%"}, {"frequency_cm-1": 401, "symmetry": "B (⊥ b)", "relative_intensity": 12, "raman_active": true, "kinetic_energy": "O 80%, Ni 18%"}, {"frequency_cm-1": 403, "symmetry": "A (∥ b)", "relative_intensity": 0, "raman_active": true, "kinetic_energy": "O 68%, Ni 29%"}, {"frequency_cm-1": 411, "symmetry": "A (∥ b)", "relative_intensity": 3, "raman_active": true, "kinetic_energy": "O 82%, Ni 16%"}, {"frequency_cm-1": 411, "symmetry": "B (⊥ b)", "relative_intensity": 1, "raman_active": true, "kinetic_energy": "O 82%, Ni 15%"}, {"frequency_cm-1": 413, "symmetry": "B (⊥ b)", "relative_intensity": 10, "raman_active": true, "kinetic_energy": "O 79%, Ni 20%"}, {"frequency_cm-1": 414, "symmetry": "A (∥ b)", "relative_intensity": 2, "raman_active": true, "kinetic_energy": "O 78%, Ni 21%"}, {"frequency_cm-1": 416, "symmetry": "B (⊥ b)", "relative_intensity": 33, "raman_active": true, "kinetic_energy": "O 79%, Ni 19%"}, {"frequency_cm-1": 423, "symmetry": "A (∥ b)", "relative_intensity": 2, "raman_active": true, "kinetic_energy": "O 84%"}, {"frequency_cm-1": 426, "symmetry": "B (⊥ b)", "relative_intensity": 35, "raman_active": true, "kinetic_energy": "O 71%, Ni 26%"}, {"frequency_cm-1": 431, "symmetry": "B (⊥ b)", "relative_intensity": 33, "raman_active": true, "kinetic_energy": "O 65%, Ni 34%"}, {"frequency_cm-1": 433, "symmetry": "A (∥ b)", "relative_intensity": 0, "raman_active": true, "kinetic_energy": "O 65%, Ni 34%"}, {"frequency_cm-1": 438, "symmetry": "B (⊥ b)", "relative_intensity": 3, "raman_active": true, "kinetic_energy": "O 77%, Ni 20%"}, {"frequency_cm-1": 441, "symmetry": "A (∥ b)", "relative_intensity": 0, "raman_active": true, "kinetic_energy": "O 60%, Ni 40%"}, {"frequency_cm-1": 451, "symmetry": "B (⊥ b)", "relative_intensity": 90, "raman_active": true, "kinetic_energy": "O 79%, Ni 20%", "motion": "stretches Ni–O"}, {"frequency_cm-1": 453, "symmetry": "A (∥ b)", "relative_intensity": 0, "raman_active": true, "kinetic_energy": "O 73%, Ni 26%"}, {"frequency_cm-1": 461, "symmetry": "B (⊥ b)", "relative_intensity": 5, "raman_active": true, "kinetic_energy": "O 87%"}, {"frequency_cm-1": 464, "symmetry": "B (⊥ b)", "relative_intensity": 5, "raman_active": true, "kinetic_energy": "O 89%"}, {"frequency_cm-1": 465, "symmetry": "A (∥ b)", "relative_intensity": 0, "raman_active": true, "kinetic_energy": "O 82%", "motion": "stretches Ni–O"}, {"frequency_cm-1": 467, "symmetry": "A (∥ b)", "relative_intensity": 0, "raman_active": true, "kinetic_energy": "O 86%", "motion": "stretches Ni–O"}, {"frequency_cm-1": 477, "symmetry": "A (∥ b)", "relative_intensity": 0, "raman_active": true, "kinetic_energy": "O 78%, Ni 21%", "motion": "stretches Ni–O"}, {"frequency_cm-1": 480, "symmetry": "B (⊥ b)", "relative_intensity": 100, "raman_active": true, "kinetic_energy": "O 77%, Ni 22%", "motion": "stretches Ni–O"}, {"frequency_cm-1": 488, "symmetry": "A (∥ b)", "relative_intensity": 0, "raman_active": true, "kinetic_energy": "O 89%", "motion": "stretches Ni–O"}, {"frequency_cm-1": 488, "symmetry": "B (⊥ b)", "relative_intensity": 2, "raman_active": true, "kinetic_energy": "O 82%, Ni 17%", "motion": "stretches Ni–O"}, {"frequency_cm-1": 496, "symmetry": "A (∥ b)", "relative_intensity": 1, "raman_active": true, "kinetic_energy": "O 82%, Ni 18%", "motion": "stretches Ni–O"}, {"frequency_cm-1": 503, "symmetry": "B (⊥ b)", "relative_intensity": 67, "raman_active": true, "kinetic_energy": "O 76%, Ni 22%", "motion": "stretches Ni–O"}, {"frequency_cm-1": 512, "symmetry": "A (∥ b)", "relative_intensity": 1, "raman_active": true, "kinetic_energy": "O 85%", "motion": "stretches Ni–O"}, {"frequency_cm-1": 514, "symmetry": "B (⊥ b)", "relative_intensity": 4, "raman_active": true, "kinetic_energy": "O 85%", "motion": "stretches Ni–O"}, {"frequency_cm-1": 520, "symmetry": "A (∥ b)", "relative_intensity": 4, "raman_active": true, "kinetic_energy": "O 84%", "motion": "stretches Ni–O"}, {"frequency_cm-1": 521, "symmetry": "B (⊥ b)", "relative_intensity": 0, "raman_active": true, "kinetic_energy": "O 88%", "motion": "stretches Ni–O"}, {"frequency_cm-1": 522, "symmetry": "A (∥ b)", "relative_intensity": 0, "raman_active": true, "kinetic_energy": "O 78%, Ni 20%", "motion": "stretches Ni–O"}, {"frequency_cm-1": 528, "symmetry": "B (⊥ b)", "relative_intensity": 7, "raman_active": true, "kinetic_energy": "O 76%, Ni 23%", "motion": "stretches Ni–O"}, {"frequency_cm-1": 531, "symmetry": "A (∥ b)", "relative_intensity": 8, "raman_active": true, "kinetic_energy": "O 84%", "motion": "stretches Ni–O"}, {"frequency_cm-1": 533, "symmetry": "B (⊥ b)", "relative_intensity": 4, "raman_active": true, "kinetic_energy": "O 85%", "motion": "stretches Ni–O"}, {"frequency_cm-1": 536, "symmetry": "A (∥ b)", "relative_intensity": 0, "raman_active": true, "kinetic_energy": "O 73%, Ni 27%", "motion": "stretches Ni–O"}, {"frequency_cm-1": 539, "symmetry": "A (∥ b)", "relative_intensity": 1, "raman_active": true, "kinetic_energy": "O 86%", "motion": "stretches Ni–O"}, {"frequency_cm-1": 540, "symmetry": "B (⊥ b)", "relative_intensity": 12, "raman_active": true, "kinetic_energy": "O 79%, Ni 20%", "motion": "stretches Ni–O"}, {"frequency_cm-1": 546, "symmetry": "B (⊥ b)", "relative_intensity": 1, "raman_active": true, "kinetic_energy": "O 84%, Ni 15%", "motion": "stretches Ni–O"}, {"frequency_cm-1": 548, "symmetry": "A (∥ b)", "relative_intensity": 5, "raman_active": true, "kinetic_energy": "O 78%, Ni 20%", "motion": "stretches Ni–O"}, {"frequency_cm-1": 550, "symmetry": "A (∥ b)", "relative_intensity": 33, "raman_active": true, "kinetic_energy": "O 78%, Ni 21%", "motion": "stretches Ni–O"}, {"frequency_cm-1": 553, "symmetry": "B (⊥ b)", "relative_intensity": 18, "raman_active": true, "kinetic_energy": "O 85%", "motion": "stretches Ni–O"}, {"frequency_cm-1": 558, "symmetry": "B (⊥ b)", "relative_intensity": 2, "raman_active": true, "kinetic_energy": "O 83%, Ni 16%", "motion": "stretches Ni–O"}, {"frequency_cm-1": 563, "symmetry": "B (⊥ b)", "relative_intensity": 2, "raman_active": true, "kinetic_energy": "O 84%, Ni 16%", "motion": "stretches Ni–O"}, {"frequency_cm-1": 564, "symmetry": "B (⊥ b)", "relative_intensity": 35, "raman_active": true, "kinetic_energy": "O 82%, Ni 17%", "motion": "stretches Ni–O"}, {"frequency_cm-1": 568, "symmetry": "A (∥ b)", "relative_intensity": 5, "raman_active": true, "kinetic_energy": "O 87%", "motion": "stretches Ni–O"}, {"frequency_cm-1": 572, "symmetry": "A (∥ b)", "relative_intensity": 7, "raman_active": true, "kinetic_energy": "O 89%", "motion": "stretches Ni–O"}, {"frequency_cm-1": 575, "symmetry": "A (∥ b)", "relative_intensity": 8, "raman_active": true, "kinetic_energy": "O 85%", "motion": "stretches Ni–O"}, {"frequency_cm-1": 575, "symmetry": "B (⊥ b)", "relative_intensity": 2, "raman_active": true, "kinetic_energy": "O 79%, Ni 20%", "motion": "stretches Ni–O"}, {"frequency_cm-1": 576, "symmetry": "B (⊥ b)", "relative_intensity": 15, "raman_active": true, "kinetic_energy": "O 84%", "motion": "stretches Ni–O"}, {"frequency_cm-1": 582, "symmetry": "A (∥ b)", "relative_intensity": 12, "raman_active": true, "kinetic_energy": "O 80%, Ni 19%", "motion": "stretches Ni–O"}, {"frequency_cm-1": 590, "symmetry": "B (⊥ b)", "relative_intensity": 14, "raman_active": true, "kinetic_energy": "O 68%, Ni 31%", "motion": "stretches Ni–O"}, {"frequency_cm-1": 590, "symmetry": "A (∥ b)", "relative_intensity": 0, "raman_active": true, "kinetic_energy": "O 78%, Ni 22%", "motion": "stretches Ni–O"}, {"frequency_cm-1": 594, "symmetry": "A (∥ b)", "relative_intensity": 1, "raman_active": true, "kinetic_energy": "O 78%, Ni 22%", "motion": "stretches Ni–O"}, {"frequency_cm-1": 597, "symmetry": "B (⊥ b)", "relative_intensity": 3, "raman_active": true, "kinetic_energy": "O 85%", "motion": "stretches Ni–O"}, {"frequency_cm-1": 598, "symmetry": "A (∥ b)", "relative_intensity": 2, "raman_active": true, "kinetic_energy": "O 86%", "motion": "stretches Ni–O"}, {"frequency_cm-1": 602, "symmetry": "B (⊥ b)", "relative_intensity": 3, "raman_active": true, "kinetic_energy": "O 88%", "motion": "stretches Ni–O"}, {"frequency_cm-1": 605, "symmetry": "A (∥ b)", "relative_intensity": 0, "raman_active": true, "kinetic_energy": "O 76%, Ni 23%", "motion": "stretches Ni–O"}, {"frequency_cm-1": 607, "symmetry": "B (⊥ b)", "relative_intensity": 1, "raman_active": true, "kinetic_energy": "O 78%, Ni 22%", "motion": "stretches Ni–O"}, {"frequency_cm-1": 609, "symmetry": "A (∥ b)", "relative_intensity": 5, "raman_active": true, "kinetic_energy": "O 82%, Ni 17%", "motion": "stretches Ni–O"}, {"frequency_cm-1": 621, "symmetry": "B (⊥ b)", "relative_intensity": 0, "raman_active": true, "kinetic_energy": "O 82%, Ni 17%", "motion": "stretches Ni–O"}, {"frequency_cm-1": 639, "symmetry": "A (∥ b)", "relative_intensity": 5, "raman_active": true, "kinetic_energy": "O 78%, Ni 22%", "motion": "stretches Ni–O"}, {"frequency_cm-1": 641, "symmetry": "B (⊥ b)", "relative_intensity": 36, "raman_active": true, "kinetic_energy": "O 80%, Ni 20%", "motion": "stretches Ni–O"}, {"frequency_cm-1": 642, "symmetry": "A (∥ b)", "relative_intensity": 26, "raman_active": true, "kinetic_energy": "O 80%, Ni 20%", "motion": "stretches Ni–O"}, {"frequency_cm-1": 646, "symmetry": "B (⊥ b)", "relative_intensity": 9, "raman_active": true, "kinetic_energy": "O 89%", "motion": "stretches Ni–O"}, {"frequency_cm-1": 658, "symmetry": "A (∥ b)", "relative_intensity": 4, "raman_active": true, "kinetic_energy": "O 86%", "motion": "stretches Ni–O"}, {"frequency_cm-1": 671, "symmetry": "B (⊥ b)", "relative_intensity": 0, "raman_active": true, "kinetic_energy": "O 78%, Ni 21%", "motion": "stretches Ni–O"}, {"frequency_cm-1": 674, "symmetry": "A (∥ b)", "relative_intensity": 0, "raman_active": true, "kinetic_energy": "O 97%", "motion": "stretches Ni–O"}, {"frequency_cm-1": 679, "symmetry": "B (⊥ b)", "relative_intensity": 0, "raman_active": true, "kinetic_energy": "O 91%", "motion": "stretches Ni–O"}]}, "ground_state": {"method": "r²SCAN+U", "program": "dft", "energy_above_hull_meV_per_atom": 30, "magnetic_order": "antiferromagnetic", "kind_of_order_is_decided_in_this_method": false}, "notes_on_the_results": {"notes": ["The second strongest line, at 451 cm⁻¹, is 90% as strong as the strongest, so a small error could make them change places.", "The Born charges, as means over directions and each element's atoms, are 2.70 for Ca, 2.33 for Ni and −1.86 for O. A line's dipole needn't follow from the mean Born charges, since their principal values run from 1.23 to 5.16 for Ni and from −2.62 to −0.65 for O.", "The polar mode at 63 cm⁻¹ is so soft that it would need more k-points than we allow.", "The remaining notes are on the crystal's structure and ground state.", "The crystal's relaxation began in space group R32 with 26 atoms in the primitive cell, and didn't keep that symmetry.", "Against the structure on which the magnetic orders were first compared, the lowest one's relaxation shifts atoms by up to 0.12 Å."]}, "run_times": {"this_property": ["r²SCAN+U finite-difference Γ-point phonons with their ground state (52 atoms, 40 k-points, spin-polarised): 4.0 h on 16 vCPUs (AMD EPYC).", "r²SCAN+U single point with Berry-phase polarisation, 157 runs (52 atoms, 96 k-points, spin-polarised): 8.8 to 20 min each on 32 vCPUs, summing to 33 h.", "HSE06 single point (52 atoms, 16 k-points, spin-polarised): 2.1 h on 16 vCPUs (AMD EPYC).", "HSE06 DFPT permittivity and Born charges with their ground state (52 atoms, 16 k-points, further k-points of its own for the field's response, spin-polarised): 48 min on 32 vCPUs (AMD EPYC).", "Together these used 1184 vCPU-hours."]}}